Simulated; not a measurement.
{"material": "amorphous SiO₂/largely crystalline HfO₂ with an oxide layer of 75% Gd and 25% Dy", "family": "dipole layers between amorphous silica and largely crystalline hafnia", "design": {"dopant": "Dy", "codopant": "Gd", "share": 75}, "added_cations_1e14_per_cm2": {"Dy": 1.81, "Gd": 5.44}, "method": "Learned potentials made this structure. NEP89 quenched the two films, and PET-MAD relaxed them, and then, with every mass set to 25 u, melted the middle of the stack at 5000 K, held it at 3200 K for 4.5 ps, cooled it to 1400 K in 9 ps and then to 100 K, and relaxed it. r²SCAN in VASP at 420 eV (PAW, Γ point, dipole correction) then relaxed it for up to 12 steps, towards 0.12 eV/Å. Atoms tagged 0 stayed where the potentials put them, and those tagged 2 moved as one body. A threshold shift is the vacuum step of a blank, which is the same stack with a layer of HfO₂, less this stack's. The learned potential is poor for open 4f shells, so it melted Y in place of Dy, and only the DFT relaxation tells the two apart. There Dy is trivalent, with its 4f electrons held in the core, so their levels are left out of the gap. The learned potential is poor for open 4f shells, so it melted Y in place of Gd, and only the DFT relaxation tells the two apart. There Gd is trivalent, with its 4f electrons held in the core, so their levels are left out of the gap. Our DFT code has no PAW file of Eu, Gd or Yb with 4f in the core, so VASP calculated these cells. The undoped ones are our DFT code's.", "check_against_measurements": "This method missed its check: for six elements, differences between mean shifts were 0.32 V off, where 0.25 was allowed and predicting no change gives 0.44. That supports a large change's direction, and not its size. The other quantities are unchecked. Measured with Dy alone, in other stacks: about −0.25 V from a 1 nm cap, of which an unknown share reached the interface (Van Elshocht et al., Journal of Vacuum Science and Technology B 27, 209, 2009). Measured with Gd alone, in other stacks: about −0.35 V from a cap of unknown dose, though +0.11 V without the gate's silicon overlayer (Caraveo-Frescas et al., Applied Physics Letters, 2012).", "limits": "There is no silicon channel, gate metal or fixed charge, and the layer was put at the interface by hand. The potentials have no explicit long-range electrostatics. PET-MAD's energies favour large dipoles more than r²SCAN's do, so it probably exaggerates differences between layers. The slab's free faces can set its gap. The melt's height is fixed by an assumed volume for each oxide, which the added thickness mostly repeats.", "note": "This is one small glass. Its step scatters from glass to glass by 0.6 to 1.2 V, depending on the layer, so only the mean of many is a prediction. A state's shares are of its weight inside VASP's PAW spheres, and another division would give other shares.", "caution": "Some of these results are doubtful; see the notes after them.", "zero_of_the_shifts": "The blank only adds HfO₂ to HfO₂, which should shift nothing, yet its vacuum step lies 0.26 ± 0.05 V from that of the stack with no layer, for an unknown cause. So the zero of these shifts is unsure by about that much, and those from the blank were mostly more negative than the measured ones.", "threshold_shift_of_all_cells_V": {"mean": -0.475, "standard_error": 0.069, "cells": 128, "mean_from_the_stack_with_no_layer": -0.21}, "r2SCAN": {"vacuum_step_hafnia_less_silica_eV": -1.021, "slab_gap_eV": 4.33, "highest_filled_state_shares": {"O": 0.93, "Si": 0.0, "Hf": 0.03, "Gd": 0.03, "Dy": 0.0}, "lowest_empty_state_shares": {"O": 0.14, "Si": 0.0, "Hf": 0.86, "Gd": 0.0, "Dy": 0.0}, "threshold_shift_V": -0.245, "largest_force_left_eV_per_angstrom": 0.131, "dopants": {"Dy": {"effective_coordination_number": 5.39, "oxygen_bond_angstrom": 2.25, "share_of_its_oxygens_on_Si": 0.67, "share_of_its_oxygens_on_Hf": 0.25}, "Gd": {"effective_coordination_number": 5.38, "oxygen_bond_angstrom": 2.292, "share_of_its_oxygens_on_Si": 0.35, "share_of_its_oxygens_on_Hf": 0.62}}, "Si_O_Si_bridges": 42, "oxygens_on_one_Si": 12, "O_O_bonds": 0}, "structure_from_the_learned_potentials": {"cell_angstrom": [10.5, 10.5, 29.0], "elements": "O O Si O O O O O O Si Si O Si Si Si O O O Si O O O Si O O O Si Si O O Si O O O Si O Si O O Si O O O O O Si O Si O Si Si O O Si Si Si O O O O O Si O O O O Si Si O O O O Hf O O Hf Hf O O Hf O O O Hf O O O O O O O O O Hf O O O Hf Hf O O Hf O Hf O O Hf O Hf O Hf O O O Hf O Hf Hf O O O O O Hf Hf O Hf Hf Hf Hf O O O O O O Hf O O O O Hf O O O O Gd O Dy O Gd Gd O O O O O Gd O Gd O Dy Gd O", "tags": "01111011100000101111101111100001011011100010001001100011011011101101010121122121111122211211222211222111122221212111122222112112111111221122222211111111111111111111", "positions_angstrom": [[4.499, 5.243, 7.963], [2.013, 2.628, 9.581], [6.488, 2.692, 10.574], [5.557, 7.978, 12.317], [1.333, 9.689, 10.93], [5.368, 9.921, 7.793], [5.738, 2.801, 11.962], [8.872, 0.278, 9.849], [9.964, 6.235, 10.503], [0.792, 3.009, 8.614], [7.914, 2.068, 6.339], [8.447, 5.785, 8.473], [2.76, 0.124, 5.599], [0.438, 2.083, 5.829], [8.537, 6.639, 9.851], [2.792, 8.955, 5.186], [0.692, 6.56, 12.826], [8.395, 8.245, 9.551], [2.399, 6.713, 12.963], [7.52, 6.452, 11.093], [9.5, 9.086, 11.808], [0.823, 3.657, 5.444], [2.856, 9.114, 11.108], [6.009, 1.305, 9.775], [7.106, 9.779, 11.561], [9.412, 4.652, 12.655], [8.982, 4.41, 14.248], [3.788, 9.513, 7.987], [1.086, 4.467, 7.895], [6.609, 2.054, 5.334], [2.963, 7.455, 6.016], [5.166, 6.42, 10.182], [4.731, 3.863, 5.709], [8.033, 2.514, 10.984], [4.852, 4.979, 9.517], [4.02, 1.155, 5.181], [2.416, 3.484, 10.896], [2.791, 7.527, 11.584], [3.397, 9.946, 12.399], [8.201, 5.135, 7.016], [9.337, 1.757, 5.586], [6.716, 5.608, 6.447], [1.167, 4.447, 11.297], [8.079, 3.522, 7.044], [2.84, 0.066, 7.218], [6.01, 0.874, 8.209], [6.149, 3.974, 9.625], [5.057, 2.26, 5.867], [9.622, 5.495, 6.246], [0.013, 5.442, 11.792], [9.325, 1.697, 10.52], [3.342, 8.028, 7.494], [1.396, 0.926, 5.139], [5.08, 5.308, 6.434], [0.26, 10.125, 12.044], [5.968, 6.584, 11.587], [7.493, 1.018, 7.53], [10.276, 1.176, 11.764], [2.667, 2.504, 12.133], [1.676, 6.366, 6.033], [3.655, 4.363, 10.383], [6.509, 9.132, 12.975], [9.973, 2.774, 9.508], [4.261, 6.503, 5.636], [3.556, 9.43, 9.647], [0.588, 9.721, 13.578], [0.707, 5.04, 6.383], [8.398, 9.446, 10.64], [0.707, 1.94, 7.411], [10.175, 3.484, 14.886], [5.08, 1.998, 7.48], [7.577, 8.393, 13.925], [9.078, 4.829, 22.322], [8.904, 2.323, 19.589], [2.929, 5.25, 13.34], [3.826, 2.242, 23.428], [7.326, 2.243, 23.43], [0.288, 0.089, 18.017], [5.575, 6.192, 23.803], [2.002, 9.095, 18.467], [0.685, 2.663, 18.294], [3.802, 7.749, 18.082], [5.551, 7.524, 19.918], [9.048, 9.337, 17.786], [0.322, 8.966, 22.046], [9.079, 3.387, 23.852], [3.826, 8.965, 22.043], [6.89, 5.241, 17.91], [3.875, 10.279, 18.243], [3.83, 6.243, 21.844], [2.347, 4.347, 16.153], [1.954, 8.74, 16.522], [7.32, 8.964, 22.045], [9.07, 10.078, 22.329], [7.324, 6.245, 21.844], [9.071, 0.943, 23.802], [3.952, 5.176, 18.081], [0.466, 6.492, 19.676], [5.574, 10.082, 22.332], [7.33, 3.715, 22.036], [2.075, 3.385, 23.846], [0.087, 1.238, 19.698], [5.783, 2.311, 19.661], [5.471, 3.731, 18.219], [9.119, 5.599, 20.071], [0.326, 6.246, 21.843], [5.578, 4.831, 22.321], [5.575, 0.946, 23.809], [0.323, 7.488, 23.432], [5.994, 2.467, 16.817], [3.824, 7.489, 23.432], [5.574, 10.287, 20.221], [9.07, 8.633, 23.857], [5.563, 4.99, 20.183], [5.608, 4.27, 14.175], [2.181, 7.696, 20.011], [7.217, 6.228, 19.64], [0.324, 2.242, 23.426], [2.074, 6.19, 23.799], [3.828, 3.714, 22.034], [2.074, 0.943, 23.799], [0.322, 0.994, 21.843], [5.279, 5.724, 15.502], [7.389, 1.119, 19.794], [7.321, 7.489, 23.433], [0.002, 8.228, 18.797], [2.078, 4.088, 18.114], [2.074, 10.077, 22.327], [5.536, 8.964, 18.466], [3.828, 6.427, 19.719], [7.163, 10.429, 18.171], [5.915, 8.846, 16.479], [2.087, 5.01, 20.16], [9.086, 10.302, 20.151], [3.832, 0.994, 21.845], [2.074, 8.632, 23.855], [3.974, 1.109, 19.722], [1.223, 5.926, 17.922], [7.322, 0.995, 21.846], [0.326, 3.715, 22.032], [5.571, 8.636, 23.861], [2.078, 4.829, 22.321], [9.074, 6.192, 23.801], [5.577, 3.389, 23.847], [2.634, 7.609, 14.285], [1.739, 1.324, 15.189], [7.156, 6.919, 16.212], [7.515, 3.706, 14.391], [9.639, 7.923, 14.154], [5.832, 10.364, 13.823], [6.642, 0.531, 15.996], [3.156, 6.495, 16.252], [4.318, 2.743, 14.326], [7.578, 7.84, 18.406], [3.518, 2.718, 18.662], [9.102, 8.189, 16.219], [2.043, 0.184, 20.084], [2.45, 9.8, 14.727], [5.722, 5.412, 12.619], [10.465, 1.746, 16.321], [8.818, 5.92, 14.858], [2.107, 3.349, 14.241], [4.483, 1.334, 12.679], [8.778, 0.407, 16.222]]}, "structure_after_r2SCAN": {"cell_angstrom": [10.5, 10.5, 29.0], "elements": "O O Si O O O O O O Si Si O Si Si Si O O O Si O O O Si O O O Si Si O O Si O O O Si O Si O O Si O O O O O Si O Si O Si Si O O Si Si Si O O O O O Si O O O O Si Si O O O O Hf O O Hf Hf O O Hf O O O Hf O O O O O O O O O Hf O O O Hf Hf O O Hf O Hf O O Hf O Hf O Hf O O O Hf O Hf Hf O O O O O Hf Hf O Hf Hf Hf Hf O O O O O O Hf O O O O Hf O O O O Gd O Dy O Gd Gd O O O O O Gd O Gd O Dy Gd O", "tags": "01111011100000101111101111100001011011100010001001100011011011101101010121122121111122211211222211222111122221212111122222112112111111221122222211111111111111111111", "positions_angstrom": [[4.499, 5.243, 7.963], [2.052, 2.578, 9.51], [6.57, 2.753, 10.522], [5.641, 7.993, 12.273], [1.418, 9.754, 10.828], [5.368, 9.921, 7.793], [5.836, 2.956, 11.912], [8.999, 0.324, 9.746], [10.091, 6.292, 10.362], [0.792, 3.009, 8.614], [7.914, 2.068, 6.339], [8.447, 5.785, 8.473], [2.76, 0.124, 5.599], [0.438, 2.083, 5.829], [8.649, 6.711, 9.768], [2.792, 8.955, 5.186], [0.8, 6.522, 12.687], [8.559, 8.295, 9.375], [2.496, 6.709, 12.814], [7.658, 6.626, 11.038], [9.608, 9.113, 11.678], [0.823, 3.657, 5.444], [2.909, 9.117, 11.038], [6.007, 1.35, 9.781], [7.201, 9.741, 11.375], [9.52, 4.619, 12.411], [9.161, 4.415, 14.02], [3.788, 9.513, 7.987], [1.086, 4.467, 7.895], [6.609, 2.054, 5.334], [2.963, 7.455, 6.016], [5.267, 6.382, 10.196], [4.731, 3.863, 5.709], [8.074, 2.465, 10.98], [4.955, 4.97, 9.484], [4.02, 1.155, 5.181], [2.508, 3.45, 10.796], [2.839, 7.526, 11.427], [3.474, 9.92, 12.325], [8.201, 5.135, 7.016], [9.337, 1.757, 5.586], [6.716, 5.608, 6.447], [1.304, 4.485, 11.103], [8.079, 3.522, 7.044], [2.84, 0.066, 7.218], [6.01, 0.874, 8.209], [6.291, 4.006, 9.524], [5.057, 2.26, 5.867], [9.622, 5.495, 6.246], [0.138, 5.445, 11.612], [9.388, 1.719, 10.494], [3.342, 8.028, 7.494], [1.396, 0.926, 5.139], [5.08, 5.308, 6.434], [0.349, 10.164, 11.951], [6.113, 6.601, 11.568], [7.493, 1.018, 7.53], [10.342, 1.211, 11.727], [2.737, 2.476, 12.04], [1.676, 6.366, 6.033], [3.806, 4.245, 10.316], [6.657, 9.141, 12.832], [9.986, 2.852, 9.518], [4.261, 6.503, 5.636], [3.632, 9.461, 9.619], [0.704, 9.743, 13.463], [0.707, 5.04, 6.383], [8.525, 9.467, 10.49], [0.707, 1.94, 7.411], [10.418, 3.597, 14.669], [5.08, 1.998, 7.48], [7.756, 8.426, 13.76], [9.398, 4.998, 22.063], [9.201, 2.288, 18.945], [3.091, 5.267, 13.14], [4.147, 2.411, 23.169], [7.647, 2.412, 23.171], [0.582, 0.158, 17.8], [5.896, 6.36, 23.544], [2.307, 9.197, 18.288], [1.102, 2.742, 18.186], [4.091, 7.874, 17.9], [5.869, 7.639, 19.683], [9.339, 9.387, 17.534], [0.643, 9.135, 21.787], [9.4, 3.556, 23.593], [4.146, 9.134, 21.784], [7.208, 5.349, 17.706], [4.187, 10.404, 18.007], [4.151, 6.412, 21.585], [2.617, 4.389, 15.998], [2.223, 8.786, 16.379], [7.641, 9.133, 21.786], [9.391, 10.247, 22.07], [7.645, 6.414, 21.585], [9.392, 1.112, 23.543], [4.259, 5.295, 17.89], [0.774, 6.608, 19.435], [5.894, 10.25, 22.073], [7.651, 3.884, 21.777], [2.396, 3.553, 23.587], [0.405, 1.302, 19.445], [6.133, 2.418, 19.367], [5.78, 3.865, 17.973], [9.434, 5.701, 19.843], [0.647, 6.414, 21.584], [5.899, 5.0, 22.062], [5.896, 1.115, 23.55], [0.644, 7.657, 23.173], [6.261, 2.651, 16.514], [4.145, 7.658, 23.173], [5.883, 10.414, 19.973], [9.391, 8.802, 23.598], [5.882, 5.125, 19.949], [5.84, 4.151, 14.07], [2.472, 7.802, 19.794], [7.534, 6.355, 19.411], [0.645, 2.411, 23.167], [2.395, 6.358, 23.54], [4.149, 3.882, 21.775], [2.395, 1.112, 23.54], [0.643, 1.163, 21.584], [5.513, 5.622, 15.366], [7.7, 1.189, 19.513], [7.642, 7.658, 23.174], [0.29, 8.325, 18.587], [2.424, 4.187, 17.954], [2.395, 10.245, 22.068], [5.827, 9.067, 18.237], [4.147, 6.555, 19.496], [7.43, 10.504, 17.915], [6.162, 8.912, 16.259], [2.408, 5.139, 19.933], [9.378, 10.432, 19.951], [4.153, 1.163, 21.586], [2.395, 8.801, 23.596], [4.307, 1.233, 19.47], [1.547, 6.029, 17.699], [7.642, 1.164, 21.587], [0.647, 3.883, 21.773], [5.892, 8.805, 23.602], [2.399, 4.997, 22.062], [9.395, 6.36, 23.542], [5.898, 3.558, 23.588], [2.684, 7.636, 14.116], [1.837, 1.403, 15.051], [7.352, 6.954, 15.972], [7.757, 3.604, 14.204], [9.821, 7.925, 13.958], [6.012, 10.408, 13.639], [6.905, 0.644, 15.737], [3.369, 6.575, 16.064], [4.48, 2.657, 14.189], [7.879, 7.956, 18.195], [3.882, 2.841, 18.426], [9.402, 8.192, 16.019], [2.366, 0.292, 19.847], [2.603, 9.896, 14.59], [6.018, 5.447, 12.633], [10.608, 1.924, 16.225], [8.957, 5.924, 14.607], [2.304, 3.38, 14.135], [4.619, 1.324, 12.466], [9.055, 0.417, 16.001]]}, "notes_on_the_results": {"known_limit": "Where our DFT code holds a lanthanide's 4f shell in the core, it uses pslibrary's PAW files with an added f projector. That projector was set by agreement with VASP, so a repeat in VASP isn't wholly independent. "}, "run_times": ["melt and quench of 2 cells with the learned potential PET-MAD, 64 runs (164 atoms): 1,963 to 4,196 s each on 4 vCPUs (AMD EPYC, Intel Xeon).", "r²SCAN relaxation in VASP, 128 runs (164 atoms): 984 to 3,728 s each on 16 vCPUs (AMD EPYC, Intel Xeon).", "HSE06 single point in VASP, 4 runs (164 atoms): 1,331 to 1,927 s each on 16 vCPUs (AMD EPYC, Intel Xeon)."]}